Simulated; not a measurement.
{"material": "Al0.75Sc0.25N with La on 8.33% of the cation sites, as a (0001) film at -1% biaxial strain", "series": ["Wurtzites with 4 La on cation sites, in a cell of 48 formula units, as a film at -1% strain: the host changes", "Al0.75Sc0.25N with 4 X on cation sites, in a cell of 48 formula units, as a film at -1% strain: the element X changes", "Al0.75Sc0.25N with 4 La on cation sites, in a cell of 48 formula units, as a film: the strain changes", "Al0.75Sc0.25N with n La on cation sites, in a cell of 48 formula units, as a film at -1% strain: the number n changes"], "method": "Plane-wave PAW DFT in our DFT code, with static nuclei, in a neutral periodic cell of 48 formula units, Al32Sc12La4N48. Structures were searched with the learned potential PET-MAD, which also proposed the steps, and relaxed on r²SCAN+rVV10's forces at the k-point (¼, ¼, ¼). Values in r²SCAN, PBEsol and LDA are each relaxed again in that functional, on its own lattice, and HSE06's are single points on the r²SCAN+rVV10 structures. Energies, gaps and charges are taken on four k-points that include Γ, after a search for lower electronic states, which also tries spin in the main method, and in the others if the gap is narrow. A gap is between the last filled and the first empty level there, a defect's included. The smooth cutoff is centred at 570 eV, or 510 eV in HSE06. The film is a bulk cell with no surfaces, whose plane is held at this strain from the same composition's stress-free wurtzite phase (positive is tensile). Its height is free. The cations are in one fixed quasi-random arrangement. Coordinations are Hoppe's effective ones, with their weighted bond lengths. The dopants' and vacancies' sites aren't searched again in the reversed state, so it can differ in energy. Uniform reversal is a climbing elastic band on which the columns of atoms along c are held in step. The atoms are otherwise free. A barrier is its top over the starting state. That top wasn't tested for a second unstable direction, so a lower way may lie beside it. The polarisation is half the charge that a reversal moves along c, by Berry phases. Those phases, and the images' and the reversed state's energies, are at (¼, ¼, ¼). The steepest slope is the field along c at which the band's own path would run downhill throughout. Nothing is relaxed in a field, so it only estimates the intrinsic coercive field. Real films switch by nuclei and moving walls, at lower fields. The free path holds no atoms, and its barrier depends on the cell's size. It was searched with PET-MAD, on which its way between the saddles rests. The other methods have only the saddle that is highest in the main one.", "known_errors": ["The checks against measurements give mean differences, for r²SCAN+rVV10 unless another method is named. Our marks were set beforehand. A value's is in brackets, and changes between compositions or stresses have to be within 50% of their size, with 80% going the right way.", "The polarisation, against the remanent one of AlScN, AlBN, AlYN, AlGdN, GaScN and ZnMgO films: 7% off on 15 values (mark 10%); the changes are 37% off; 6 of 6 go the right way. This met our marks.", "The steepest slope of a uniform reversal's energy against its polarisation, in stress-free cells, against alloy films' coercive fields: 4.0 times as large on 9 values (mark 50%). This missed our marks. In clamped AlScN it's 6 times. Films switch by nuclei and moving walls.", "That slope's relative changes, against those of coercive fields: the changes are 39% off; 12 of 14 go the right way. This met our marks.", "Barriers have no measured values. Other dopants weren't checked, nor the effects of vacancies.", "VASP's r²SCAN+rVV10 differs by 1% on 6 barriers (of 228 meV per formula unit on average).", "In undoped crystals, on 24 barriers (of 409 meV per formula unit on average), the differences from the RPA are 3% for r²SCAN+rVV10, 4% for r²SCAN, 8% for PBEsol, 4% for LDA and 2% for HSE06.", "The free path is searched twice, the second time harder, and the lower sound one is kept. ", "Our DFT code warns that the Berry phases' mesh is coarse, but 2×2×4 k-points changed 7 polarisations by 0.2% at most.", "Another quasi-random arrangement of the dopants changed 12 uniform barriers by 4% on average, and 19 meV per formula unit at most."], "doubts": ["Some of these results are doubtful; see the notes after them."], "starting_state": {"r²SCAN+rVV10": {"a_A": 3.259, "c_A": 5.143, "c_over_a": 1.578, "mean_u": 0.3887, "least_and_most_buckling_of_a_column_A": [0.23, 0.71], "volume_per_cation_site_A3": 23.65, "by_element": {"Al": {"coordination": 4.0, "bond_A": 1.905, "bader_charge_e": 2.49}, "La": {"coordination": 4.0, "bond_A": 2.314, "bader_charge_e": 1.79}, "Sc": {"coordination": 3.9, "bond_A": 2.084, "bader_charge_e": 1.88}, "N": {"coordination": 3.6, "bond_A": 1.943, "bader_charge_e": -2.28}}, "mean_stress_in_the_plane_GPa": -3.0}, "gap_eV": {"r²SCAN+rVV10": 2.98, "HSE06": 3.82}}, "uniform_reversal": {"by the layered hexagonal structure": {"motion": "Each buckled layer flattens, and buckles the other way.", "barrier_meV_per_formula_unit": {"r²SCAN+rVV10": 409.6, "r²SCAN": 410.3, "PBEsol": 362.3, "HSE06": 402.9}, "polarisation_uC_per_cm2": {"r²SCAN+rVV10": 116.2, "r²SCAN": 116.2, "PBEsol": 114.9, "LDA": 116.2}, "steepest_slope_as_a_field_there_and_back_MV_per_cm": {"r²SCAN+rVV10": [33.9, 32.8], "r²SCAN": [34.5, 32.9], "PBEsol": [29.8, 29.1]}, "reversed_state's_energy_meV_per_formula_unit": {"r²SCAN+rVV10": 22.1, "r²SCAN": 21.0, "PBEsol": 19.4, "LDA": 21.6}, "no_field": "In LDA the band takes another way, or is too irregular for one.", "r²SCAN+rVV10": {"anions'_mean_travel_against_the_cations_A": 1.163, "effective_charge_of_an_anion_over_that_travel_e": -2.95, "images": {"charge_switched_uC_per_cm2": [0.0, 3.9, 14.5, 34.1, 59.8, 87.9, 117.9, 148.4, 176.4, 201.2, 219.4, 228.9, 232.4], "energy_meV_per_formula_unit": [0.0, 10.6, 55.0, 146.7, 268.9, 369.9, 409.2, 368.6, 268.4, 153.4, 70.8, 31.1, 22.1], "largest_force_left_eV_per_A": 0.07}}, "top": {"r²SCAN+rVV10": {"a_A": 3.259, "c_A": 4.793, "c_over_a": 1.471, "mean_u": 0.5028, "least_and_most_buckling_of_a_column_A": [-0.04, 0.0], "volume_per_cation_site_A3": 22.04, "by_element": {"Al": {"coordination": 3.3, "bond_A": 1.831, "bader_charge_e": 2.5}, "La": {"coordination": 4.0, "bond_A": 2.25, "bader_charge_e": 1.73}, "Sc": {"coordination": 3.8, "bond_A": 2.022, "bader_charge_e": 1.85}, "N": {"coordination": 3.1, "bond_A": 1.87, "bader_charge_e": -2.27}}, "mean_stress_in_the_plane_GPa": -27.7}, "gap_eV": {"r²SCAN+rVV10": 1.84, "HSE06": 2.62}}}}, "lowest_free_path_found": {"search": "PET-MAD relaxed 10 paths, towards 1 reversed state. The one that was kept, by its r²SCAN+rVV10 top, began as the route by the layered hexagonal structure, taken by single columns. It has 19 high summits in PET-MAD, of which r²SCAN+rVV10 refined 2.", "barrier_meV_per_formula_unit": {"r²SCAN+rVV10": 61.6, "r²SCAN": 58.7, "PBEsol": 55.8, "LDA": 59.5, "HSE06": 57.4}, "r²SCAN+rVV10": {"barrier_eV_per_cell": 2.96, "barrier_over_the_lowest_uniform_one": 0.15, "columns_at_the_top": {"under a fifth of the way": 2, "on their way": 1, "over four fifths of the way": 21}}, "top": {"r²SCAN+rVV10": {"a_A": 3.259, "c_A": 5.208, "c_over_a": 1.598, "mean_u": 0.5955, "least_and_most_buckling_of_a_column_A": [-0.74, 0.67], "volume_per_cation_site_A3": 23.95, "by_element": {"Al": {"coordination": 3.9, "bond_A": 1.906, "bader_charge_e": 2.49}, "La": {"coordination": 4.0, "bond_A": 2.305, "bader_charge_e": 1.78}, "Sc": {"coordination": 4.0, "bond_A": 2.075, "bader_charge_e": 1.87}, "N": {"coordination": 3.6, "bond_A": 1.942, "bader_charge_e": -2.27}}, "mean_stress_in_the_plane_GPa": -3.5}, "gap_eV": {"r²SCAN+rVV10": 2.98, "HSE06": 3.79}}}, "changes": {"from": "Al0.75Sc0.25N with La on 8.33% of the cation sites, as a (0001) film at 0% biaxial strain", "the barrier to uniform reversal by the layered hexagonal structure, in meV per formula unit": {"r²SCAN+rVV10": 65.9, "r²SCAN": 63.0, "PBEsol": 65.8, "HSE06": 64.9, "methods_agree_on_the_sign": "yes among these, but there is no value in LDA"}, "the barrier on the lowest free path found, in meV per formula unit": {"r²SCAN+rVV10": -1.1, "r²SCAN": -0.1, "PBEsol": -5.9, "LDA": -5.8, "HSE06": -1.0, "methods_agree_on_the_sign": "too close to tell"}, "the polarisation that reverses by the layered hexagonal structure, in μC/cm²": {"r²SCAN+rVV10": 5.6, "r²SCAN": 5.4, "PBEsol": 5.9, "LDA": 6.1, "methods_agree_on_the_sign": "yes"}}, "r²SCAN+rVV10_structure_at_the_top_by_the_layered_hexagonal_structure": {"cell_A": [[9.777, 0.0, 0.0], [0.0, 11.289, 0.0], [0.0, 0.0, 9.587]], "fractional_positions": {"Al": "0.0047 0.0035 0.9732; 0.1636 0.2508 0.0066; 0.0079 0.1576 0.2460; 0.1702 0.4077 0.2374; 0.9993 0.9973 0.4680; 0.1688 0.2450 0.4510; 0.0000 0.1412 0.7016; 0.0015 0.4936 0.9831; 0.1694 0.9272 0.2346; 0.9917 0.4961 0.4650; 0.1619 0.7515 0.4798; 0.9876 0.6773 0.7005; 0.1628 0.9164 0.7044; 0.3423 0.1732 0.2258; 0.4986 0.4109 0.2351; 0.5135 0.2473 0.4730; 0.3276 0.5010 0.9755; 0.4934 0.7600 0.9706; 0.4970 0.9286 0.2208; 0.4985 0.7603 0.4694; 0.5022 0.9209 0.7238; 0.8537 0.2329 0.0034; 0.6674 0.1627 0.2095; 0.6659 0.0053 0.4652; 0.8333 0.2387 0.4482; 0.6767 0.1488 0.7413; 0.8360 0.7619 0.9555; 0.8320 0.9346 0.2471; 0.6656 0.5032 0.4658; 0.8304 0.7597 0.4777; 0.6662 0.6863 0.6901; 0.8302 0.9223 0.6940", "La": "0.1457 0.4004 0.7324; 0.9947 0.6725 0.2178; 0.8156 0.3972 0.7267; 0.6753 0.5192 0.9657", "Sc": "0.1567 0.7484 0.9503; 0.3206 0.0064 0.9737; 0.5084 0.2515 0.9739; 0.3355 0.0014 0.4687; 0.3424 0.1621 0.7189; 0.4985 0.4171 0.7046; 0.3373 0.6677 0.2216; 0.3285 0.4981 0.4671; 0.3382 0.6764 0.7123; 0.6766 0.9850 0.9807; 0.8317 0.4033 0.2307; 0.6598 0.6806 0.2428", "N": "0.0035 0.9974 0.2421; 0.1720 0.2436 0.2342; 0.0048 0.1620 0.4572; 0.1528 0.4043 0.4705; 0.9982 0.9856 0.7005; 0.1564 0.2081 0.7247; 0.0138 0.1600 0.9921; 0.1656 0.4197 0.0010; 0.0094 0.4783 0.2598; 0.1842 0.7734 0.2128; 0.9970 0.6709 0.4736; 0.1571 0.9117 0.4733; 0.9784 0.5229 0.6911; 0.1504 0.7556 0.7214; 0.9713 0.6505 0.9481; 0.1534 0.9177 0.9668; 0.3319 0.0116 0.2281; 0.5075 0.2493 0.2164; 0.3421 0.1822 0.4730; 0.5115 0.4081 0.4735; 0.3326 0.9845 0.7176; 0.5305 0.2423 0.7336; 0.3245 0.1822 0.9758; 0.4811 0.4219 0.9716; 0.3334 0.4846 0.2413; 0.4931 0.7719 0.2353; 0.3311 0.6820 0.4725; 0.5129 0.9202 0.4652; 0.3300 0.5056 0.7068; 0.5111 0.7663 0.7053; 0.3442 0.6619 0.9693; 0.4884 0.9160 0.9807; 0.6641 0.0027 0.2180; 0.8382 0.2251 0.2362; 0.6688 0.1634 0.4639; 0.8247 0.4065 0.4643; 0.6661 0.9918 0.7302; 0.8409 0.2062 0.7184; 0.6899 0.1639 0.9879; 0.8646 0.3921 0.0002; 0.6538 0.4994 0.2359; 0.8171 0.7809 0.2448; 0.6636 0.6725 0.4666; 0.8288 0.9274 0.4724; 0.6468 0.5313 0.6978; 0.8293 0.7620 0.6888; 0.6659 0.7136 0.9655; 0.8593 0.9143 0.9714"}}, "notes_on_the_results": {"doubts": ["In LDA the band by the layered hexagonal structure settled on another way than in r²SCAN+rVV10, so its top (360.7 meV per formula unit) isn't counted as this route's barrier."]}, "run_times": ["one route's r²SCAN+rVV10 relaxations and elastic bands in our DFT code, with starts and steps from PET-MAD (96 atoms): 1,541 s on 8 vCPUs (Intel Xeon).", "a search for paths with PET-MAD, and its r²SCAN+rVV10 saddles in our DFT code, 2 runs (96 atoms): 3,057 to 4,370 s each on 16 vCPUs (Intel Xeon).", "r²SCAN+rVV10 single points in our DFT code, with a search for lower electronic states and Bader charges (96 atoms): 534 s on 8 vCPUs (AMD EPYC).", "the phases, bands and saddle relaxed again in r²SCAN, in our DFT code, with steps from PET-MAD (96 atoms): 1,828 s on 8 vCPUs (Intel Xeon).", "r²SCAN single points in our DFT code, with a search for lower electronic states (96 atoms): 207 s on 8 vCPUs (AMD EPYC).", "the phases, bands and saddle relaxed again in PBEsol, in our DFT code, with steps from PET-MAD (96 atoms): 785 s on 8 vCPUs (AMD EPYC).", "PBEsol single points in our DFT code, with a search for lower electronic states (96 atoms): 73 s on 8 vCPUs (Intel Xeon).", "the phases, bands and saddle relaxed again in LDA, in our DFT code, with steps from PET-MAD (96 atoms): 1,126 s on 8 vCPUs (AMD EPYC).", "LDA single points in our DFT code, with a search for lower electronic states (96 atoms): 68 s on 8 vCPUs (Intel Xeon).", "HSE06 single points in our DFT code, with a search for lower electronic states (96 atoms): 508 s on 16 vCPUs (AMD EPYC 9R45).", "r²SCAN+rVV10 single points in our DFT code, with a search for lower electronic states and Berry phases (96 atoms): 455 s on 8 vCPUs (AMD EPYC).", "r²SCAN single points in our DFT code, with a search for lower electronic states and Berry phases (96 atoms): 630 s on 8 vCPUs (Intel Xeon).", "PBEsol single points in our DFT code, with a search for lower electronic states and Berry phases (96 atoms): 113 s on 8 vCPUs (AMD EPYC).", "LDA single points in our DFT code, with a search for lower electronic states and Berry phases (96 atoms): 354 s on 8 vCPUs (Intel Xeon)."]}